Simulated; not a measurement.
{"formula": "ZnGa2O4", "space_group": "Fd-3m", "property": "the electronic and static permittivities, Born charges and optical vibrations at Γ", "method": {"name": "the dielectric response, starting from the crystal as relaxed in r²SCAN0", "program": "our DFT code", "run_in": "r²SCAN0", "as_run": ["Our DFT code calculated the response to a field and the vibrations at Γ by perturbation theory in r²SCAN0, for the relaxed crystal."], "by_quantity": ["birefringence: r²SCAN0, of the electrons alone, at long wavelengths; in size", "refractive index: r²SCAN0, of the electrons alone, at long wavelengths"], "in_general": "Perturbation theory gives the electronic permittivity and, except in most magnets, the Born charges. Where it can't take the ground state's functional, another stands in. Harmonic vibrations give the ions' part. Against measurements, r²SCAN's electronic permittivity was typically 5% off (HSE06's 2%), at worst 31% high or 66% low, and the top frequency 3%. Across 120 crystals, r²SCAN's static permittivity was typically 4% off below 20, and 21% above. Our DFT code gives the electrons' response and force constants. A repeat uses VASP. Our own scripts take slopes where runs give only forces or Berry phases, impose symmetry and sum rules, find the modes, and apply Gonze and Lee's formulas."}, "notes": ["Our DFT code calculated the response to a field and the vibrations at Γ by perturbation theory in r²SCAN0, for the relaxed crystal."], "values": {"electronic_permittivity": 3.47, "static_permittivity": 9.8, "refractive_index": 1.862, "birefringence": 0, "lowest_optical_vibration_at_Γ_in_cm⁻¹": 140, "highest_vibration_at_Γ_without_the_longitudinal_shift_in_cm⁻¹": 746, "highest_vibration_at_Γ_with_the_longitudinal_shift_in_cm⁻¹": 746}, "structure": {"origin_choice": 2, "cell": {"a": 8.27}, "sites": [["Zn", "8a", 0.125, 0.125, 0.125], ["Ga", "16d", 0.5, 0.5, 0.5], ["O", "32e", 0.2619, 0.2619, 0.2619]], "relaxed_in": "r²SCAN0", "starting_structure": "a calculated one from the Materials Project"}, "notes_on_the_results": {"notes": ["Electronic permittivity ε∞, with the ions held: 3.47. Well below the gap and above the vibrations, the mean gives a refractive index of 1.862.", "Born charges in e, as means over directions: Zn +2.22, Ga +3.11 (principal values +2.84, +2.84 and +3.64), O −2.11.", "Static permittivity, with the ions free and the cell held: 9.76. Of the 6.29 that the ions add to the mean, 4.47 comes from the vibration at 411 cm⁻¹ (kinetic energy 67% O and 33% Ga) and 1.19 from that at 342 cm⁻¹ (71% Ga and 19% Zn). The lowest vibration that adds 0.1 or more is at 182 cm⁻¹ (55% Zn and 37% Ga), and adds 0.27. The polar vibrations' mean frequency, weighted by what each adds and taken over inverse squares, is 371 cm⁻¹.", "Optical vibrations at Γ, without the longitudinal shift, in cm⁻¹: 140 (×3), 182* (×3), 192 (×3), 229 (×2), 342 (×3), 342* (×3), 382 (×2), 411* (×3), 419, 439 (×3), 483 (×3), 579 (×2), 582* (×3), 638 (×3), 728, 746. Those marked * are infrared-active. The lowest one's kinetic energy is 94% Ga, and the highest one's 100% O. With the field that a long polar wave brings, the polar vibrations reach 705 cm⁻¹ at most, so the highest frequency is still the 746 of one that isn't polar."]}, "run_times": {"this_calculation": ["Our DFT code, r²SCAN0 DFPT Γ-point phonons with their ground state (14 atoms, 4×4×4 k-mesh): 4.6 min on 16 vCPUs (Intel Xeon).", "Our DFT code, r²SCAN0 single point (14 atoms, 16 k-points): 16 s on 16 vCPUs (Intel Xeon).", "Our DFT code, r²SCAN0 DFPT permittivity and Born charges with their ground state, 2 runs (14 atoms): 70 s (16 k-points) and 2.4 min (4×4×4 k-mesh) on 16 vCPUs (Intel Xeon).", "Together these used 2.2 vCPU-hours."]}}